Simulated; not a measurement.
{"formula": "NiRhIn2", "space_group": "P4/mmm", "property": "optical response and colour of a metal", "method": {"name": "r²SCAN", "program": "dft", "known_error": "In our tests on 21 metals, its reflectance near 633 nm missed the measured one by 4 percentage points in the median, but by 19 to 28 in copper, TiN and AuAl₂, and in an earlier test by 38 in VN."}, "notes": ["The spectrum is that of independent particles, without local fields or spin–orbit coupling. The free electrons' damping isn't calculated, but taken as 0.1 eV. The transitions between bands are smeared by 0.1 eV, and their lifetimes, which would smooth peaks and dips, are left out.", "A reflectance is a flat surface's at normal incidence, and the colour is that of its mirror reflection in daylight. They and ε are means over polarisations. The film is free-standing and has that mean ε, and the sunlight is AM1.5G. The sphere is far smaller than the wavelength, and a value for a range is a mean over photon energy.", "The lowest plasmon is taken as the first energy at which ε₁ rises through zero with an ε₂ under 2, or under 5 if that zero is sharp. The strongest peak of energy loss can lie far higher. Over 8 eV ε₁ often grazes zero, so the plasmon can be many eV wide, and another zero could have counted. Its energy hasn't been tested against measurement."], "structure": {"cell": {"a": 3.159, "c": 6.342}, "sites": [["Ni", "1a", 0, 0, 0], ["Rh", "1b", 0, 0, 0.5], ["In", "2h", 0.5, 0.5, 0.2413]], "relaxed_in": "r²SCAN", "starting_structure": "a calculated one from the Alexandria database"}, "values": {"unscreened_plasma_energy_of_free_electrons_eV": 5.26, "least_unscreened_plasma_energy_over_polarisations_eV": 5.1, "polarisation_of_plasmon_and_onset": "none, as they are those of the mean ε", "lowest_plasmon_eV": 12.05, "interband_onset_eV": null, "reflectance_percent": {"450 nm": 38, "550 nm": 45, "633 nm": 46, "650 nm": 48}, "permittivity_at_633_nm": {"ε1": -1.1, "ε2": 11}, "interband_ε2": {"0.5 eV": 46, "0.75 eV": 34, "1 eV": 22, "1.25 eV": 13, "1.5 eV": 13, "2 eV": 11, "3 eV": 8.8, "5 eV": 7.7}, "plasmonic_quality_−ε1/ε2_at_633_nm": 0.1, "colour_CIELAB": {"L*": 73, "a*": -1, "b*": 7, "C*": 7}, "sunlight_absorbed_by_an_opaque_piece_percent": 43, "daylight_through_a_10_nm_film_percent": 38, "width_of_hyperbolic_range_eV": 0.0, "absorption_of_a_small_sphere_in_water_um2_per_um3": {"400 to 700 nm": 22, "700 to 1350 nm": 8.0}, "mean_interband_ε2_from_800_to_2500_nm": 24}, "ground_state": {"method": "r²SCAN", "program": "dft", "energy_above_hull_meV_per_atom": 71, "magnetic_order": "none"}, "notes_on_the_results": {"notes": ["The free electrons' plasma energy is 5.26 eV (5.1 across c and 5.6 along c). The mean ε₁ first rises through zero at 2.46 eV, but with an ε₂ of 9.8 that is too damped to count as a plasmon. The lowest zero that is sharp, or has little loss, is the plasmon at 12.05 eV.", "Up to 8 eV, the mean ε₂ of the transitions between bands has local peaks of 12 at 4.3 eV and 12 at 5.7 eV. It is already over 1 at 0.3 eV, the lowest energy that is looked at, so no onset is given. A clear window, in which it stays under 1 just above the plasmon, is looked for only where the plasmon lies under 5 eV.", "At 633 nm, depending on the polarisation, it reflects 48% across c and 43% along c, a contrast of 5 points.", "Between 0.5 and 5 eV, a small sphere of it in water absorbs with its most prominent peak at 4.84 eV, where its cross-section for each volume is 47 μm² per μm³ and ε is 0.79 + 6.9i for the polarisation that absorbs most. The sphere's plasmon needs ε₁ near −3.5 and a small ε₂.", "From 2.00 eV to 2.53 eV, ε₁ is negative for one polarisation and positive for another, and that is the widest of several such stretches. But to count as hyperbolic it has to be larger in size than ε₂ in both, and no such range is 0.05 eV wide. Within that stretch it comes nearest at 2.20 eV, where ε is −1.1 + 12i across c and 1.2 + 12i along c."]}, "run_times": {"this_property": ["r²SCAN single point with independent-particle optics (4 atoms, 968 k-points, 484-point k-mesh for the optics, 62 bands, k·p interpolation between the k-points): 30 s on 4 vCPUs (AMD EPYC)."]}}